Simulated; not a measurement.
{"formula": "CaCuGa2", "space_group": "R-3m", "property": "relaxed structure and formation energy", "method": {"name": "r²SCAN", "program": "dft", "known_error": "On alloys and other crystals with few anions or none in our tests, it missed measured formation enthalpies by 0.05 eV per atom and volumes by 1.5% on average. Its competing phases and elements may have used any of our builds. Put on one zero, their energies agreed within 0.13 meV per atom in nine of ten, but about one magnetic run in fifty ended in another state."}, "notes": ["A learned potential took the relaxation's first steps, and DFT finished it. No distortion of lower symmetry was looked for, except any that an order of spins or orbitals brings, so the crystal may be unstable against one.", "The hull is built from a list of measured and predicted phases of these elements, in the same method. Most of those were relaxed by a learned potential and then loosely by DFT, which in a few left the potential's cell as it was.", "In our tests the cohesive energies of 22 transition metals missed by 0.4 eV per atom on average, and a compound carries its elements' errors in proportion.", "The states at the Fermi level are averaged over about 0.1 eV.", "The formation energy is relative to fcc Ca, fcc Cu and α-Ga."], "structure": {"cell": {"a": 4.139, "c": 16.134}, "sites": [["Ca", "3a", 0, 0, 0], ["Cu", "3b", 0, 0, 0.5], ["Ga", "6c", 0, 0, 0.2082]], "relaxed_in": "r²SCAN", "before_relaxation": {"source": "a calculated one from the Alexandria database", "space_group": "R-3m", "cell": {"a": 4.211, "c": 15.988}, "sites": [["Ca", "3a", 0, 0, 0], ["Cu", "3b", 0, 0, 0.5], ["Ga", "6c", 0, 0, 0.2093]]}}, "values": {"formation_energy_eV_per_atom": -0.389, "energy_above_hull_meV_per_atom": 62, "cohesive_energy_eV_per_atom": 3.3, "band_gap_eV": 0.0, "states_at_fermi_level_per_eV_per_atom": 0.36, "unenhanced_sommerfeld_coefficient_mJ_per_K2_per_mol_of_atoms": 0.85, "density_g_per_cm3": 5.06, "volume_Å3_per_atom": 19.95, "magnetic_order": "none", "dimensions_of_bonding": 3, "is_polar": false, "nearest_neighbours_Å": {"Cu–Ga": 2.48, "Ca–Ga": 3.13}, "neighbours": {"Ca": "8 Ga (6 at 3.13 and 2 at 3.36 Å) and 6 Cu at 3.60 Å", "Cu": "6 Ga at 2.48 Å and 6 Ca at 3.60 Å [distorted icosahedron]", "Ga": "3 Cu at 2.48 Å, 3 Ga at 2.74 Å and 4 Ca (3 at 3.13 and 1 at 3.36 Å)"}, "lowest_mixture_of_other_formulas": [{"formula": "CaGa2", "space_group": "P6_3/mmc", "share_of_atoms": 0.75, "formation_energy_eV_per_atom": -0.601, "structure_is_from": "the Materials Project"}, {"formula": "Cu", "share_of_atoms": 0.25}], "energy_above_that_mixture_meV_per_atom": 62}, "notes_on_the_results": {"notes": ["Another structure of this formula, one built by analogy in space group Cmcm, lies 40 meV per atom below the crystal. That structure has a formation energy of −0.429 eV per atom and 18.4 Å³ per atom, and is listed with 8 atoms in its primitive cell. On its own mesh of k-points, that structure's gap is zero in r²SCAN.", "No moments survive from a start with parallel spins."]}, "run_times": {"relaxation_and_ground_state": ["The learned potential PET-MAD, first guess at the structure, which DFT may not use (4 atoms): 8 s on 4 vCPUs (AMD EPYC).", "r²SCAN single point, 3 runs (4 atoms): from 5 s (500 k-points, light settings) to 8 s (500 k-points, spin-polarised, light settings) on 4 vCPUs (Intel Xeon), summing to 20 s.", "r²SCAN relaxation (4 atoms, 675 k-points, 5 steps): 11 s on 4 vCPUs (Intel Xeon).", "r²SCAN relaxation (4 atoms, 2,560 k-points, 6 steps): 17 s on 16 vCPUs (Intel Xeon).", "r²SCAN single point with band energies (4 atoms, 675 k-points, bands at 264 k-points): 14 s on 4 vCPUs (Intel Xeon).", "Together these used 8.1 vCPU-minutes."]}}